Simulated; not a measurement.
{"material": "amorphous B₆₉H₂₆N₅ at 1.470 g/cm³", "family": "covalent amorphous films", "design": {"base": "B", "second": "H", "second_percent": 26, "third": "N", "third_percent": 5, "fourth": null, "fourth_percent": 0, "packing": 66}, "nominal_atomic_percent": {"B": 69.0, "H": 26.0, "N": 5.0}, "method": "One cell of this glass, which learned potentials quenched from the melt and DFT then relaxed. One cell's values scatter about the glass's. Springs hindered gas molecules from forming while it was hot, and where there is Si they also hinder any O from bonding to C or H. The density is an input. So fast a quench leaves far more dangling bonds than a real film has, and the composition may really crystallise or unmix. VASP then calculated the cells in r²SCAN+rVV10 at one k-point, without spin. A cell counts as relaxed if no force is over 0.15 eV/Å. A learned potential proposes how the ions follow a strain or a field, and directions in which it slides are pinned. That can leave one cell's modulus a fifth too high. The moduli are Voigt's averages, an upper bound. Neighbours are counted within 0.4 Å of the sum of their covalent radii but not across four-membered rings, and their means are over the atoms other than hydrogen. The mean bond length averages each kind of bond's median, and leaves out bonds to hydrogen. The formation energy is from the elements' crystals and molecules, whose runs had their own cutoff and k-meshes, with no correction. The electrons' responses are plain r²SCAN's. The spectrum is of independent electrons on a finer mesh, with the empty bands raised by HSE06's shift. The index is at 633 nm, from ε∞ in a finite field, with that spectrum's dispersion. A defect's absorption can pull a cell's index below √ε∞.", "check_against_measurements": {"summary": "Against measurements on deposited films, at their measured densities, this method's mean error, and its root-mean-square error in a change, were: Young's modulus 15% high and 31% (9 cases, and 4 with no value); index 31% high and 76% (10 cases, and 7 with no value); dielectric constant κ 4% low and 23% (13 cases, and 1 with no value). Over amorphous materials of all sorts, they were 1% high and 2% for 50 bond lengths, and 1% high and 13% for 53 coordination numbers. The index did no better than predicting no change. No formation energy or thermal conductivity was compared.", "properties": {"Young's modulus": {"bar": "missed, with an error in a change of 31%, against a bar of 22% and 143% for predicting no change", "least_change_taken_as_resolved": "37%"}, "dielectric constant κ": {"bar": "missed, with an error in a change of 23%, against a bar of 15% and 40% for predicting no change", "least_change_taken_as_resolved": "27%"}, "mean bond length": {"bar": "missed, with an error in a change of 2.7% among films, against a bar of 2% and 22% for predicting no change", "least_change_taken_as_resolved": "4%"}, "mean coordination number": {"bar": "missed, with an error in a change of 13% (15% among films), against a bar of 10% and 69% for predicting no change", "least_change_taken_as_resolved": "17%"}}, "failed": {"refractive index": "an error in a change of 76%, against a bar of 3.5% and 18% for predicting no change"}}, "atoms_in_the_cell": {"B": 83, "H": 31, "N": 6}, "density_g_per_cm3": 1.47, "youngs_modulus_gpa": 87.144, "mean_coordination": 5.461, "mean_bond_length_angstrom": 1.764, "formation_energy_ev_per_atom": 0.007, "pressure_gpa": -1.323, "bulk_modulus_gpa": 43.975, "shear_modulus_gpa": 37.25, "hse06_gap_between_levels_at_gamma_ev": 1.208, "failures": ["It gave no response to a field. Its ε∞ was very uneven or far too large, as a level in the gap can make it, and is left out."], "structure_from_the_learned_potential": {"cubic_cell_side_angstrom": 10.458, "positions_angstrom": {"B": [[9.787, 6.032, 8.896], [1.645, 7.586, 10.281], [9.698, 6.365, 1.419], [7.361, 0.724, 9.395], [4.036, 10.174, 0.795], [0.486, 3.699, 1.418], [4.725, 1.804, 8.596], [9.989, 0.572, 0.611], [2.685, 4.657, 6.991], [3.605, 4.807, 8.378], [7.591, 2.483, 9.092], [6.805, 7.802, 9.878], [5.235, 4.648, 9.126], [5.302, 0.599, 7.291], [5.625, 0.337, 8.989], [2.602, 10.379, 10.301], [6.91, 5.402, 1.98], [1.485, 9.13, 0.499], [8.662, 3.543, 9.961], [4.635, 9.741, 9.783], [8.864, 1.577, 1.501], [5.583, 6.66, 3.934], [9.661, 4.689, 2.15], [4.366, 5.605, 3.168], [2.327, 5.377, 4.677], [10.346, 9.401, 1.25], [3.85, 5.421, 9.989], [2.784, 8.015, 1.281], [2.674, 3.383, 8.181], [10.209, 0.486, 2.44], [5.961, 3.168, 8.488], [3.649, 7.08, 10.219], [6.74, 5.36, 8.689], [6.102, 1.809, 9.734], [1.97, 6.093, 2.466], [6.472, 4.124, 3.114], [7.061, 5.636, 3.867], [6.824, 6.963, 2.756], [5.187, 8.074, 10.047], [5.441, 9.225, 0.913], [10.444, 9.117, 3.013], [7.065, 9.675, 1.463], [8.504, 8.876, 0.78], [5.259, 4.737, 1.902], [0.022, 3.26, 10.138], [2.009, 8.995, 9.199], [7.332, 0.845, 2.007], [3.904, 8.333, 8.836], [5.36, 6.49, 2.122], [4.112, 9.053, 2.081], [2.506, 7.39, 8.86], [4.741, 4.346, 0.409], [2.369, 4.524, 9.46], [0.698, 1.614, 10.151], [8.312, 5.057, 0.925], [9.708, 4.264, 8.725], [2.987, 2.02, 8.992], [9.438, 10.225, 3.939], [4.79, 3.93, 3.294], [9.244, 3.274, 1.099], [0.699, 5.482, 1.625], [2.612, 9.897, 1.584], [0.423, 6.359, 0.022], [4.616, 7.633, 1.182], [8.09, 0.287, 0.444], [6.825, 1.2, 6.625], [5.537, 4.967, 4.418], [5.182, 2.996, 10.132], [4.445, 4.152, 5.338], [6.907, 10.396, 7.859], [8.284, 5.176, 9.436], [1.254, 4.65, 0.244], [0.738, 5.1, 9.205], [8.607, 1.094, 3.177], [8.904, 8.585, 3.672], [7.728, 8.334, 2.412], [7.863, 9.965, 3.091], [8.924, 6.53, 10.323], [8.09, 1.286, 7.86], [7.229, 2.776, 7.321], [5.546, 2.328, 7.045], [2.189, 5.871, 8.207], [9.464, 8.005, 2.045]], "H": [[8.534, 1.946, 3.986], [6.648, 6.004, 7.691], [1.015, 8.814, 3.531], [9.71, 3.77, 7.647], [1.798, 3.52, 7.278], [8.014, 5.617, 4.581], [9.702, 0.081, 5.047], [1.183, 5.637, 4.933], [7.72, 3.644, 6.671], [8.791, 7.898, 4.625], [2.23, 7.421, 2.218], [9.819, 6.8, 7.985], [3.525, 9.977, 6.85], [4.636, 9.924, 5.64], [1.314, 9.463, 8.347], [5.295, 2.342, 5.051], [4.289, 9.139, 3.244], [9.248, 1.134, 7.604], [7.001, 1.023, 5.463], [1.619, 5.536, 7.098], [3.898, 2.13, 5.843], [5.205, 7.516, 4.678], [4.006, 3.034, 3.381], [7.151, 3.167, 3.18], [2.184, 0.032, 2.5], [1.159, 2.942, 2.046], [0.718, 1.12, 2.715], [6.337, 1.476, 2.098], [9.404, 4.581, 3.301], [4.381, 8.201, 7.752], [7.169, 9.263, 7.586]], "N": [[8.102, 7.817, 10.204], [3.139, 4.703, 5.63], [2.083, 1.248, 9.812], [2.882, 5.733, 3.41], [4.289, 0.012, 6.416], [4.73, 2.735, 5.81]]}}, "structure_relaxed_by_dft": {"cubic_cell_side_angstrom": 10.458, "positions_angstrom": {"B": [[9.932, 6.043, 8.81], [1.75, 7.481, 10.33], [9.752, 6.371, 1.329], [7.048, 0.844, 9.487], [3.901, 10.189, 0.93], [0.472, 3.674, 1.409], [4.62, 2.054, 8.338], [9.736, 0.467, 0.662], [2.957, 4.969, 6.906], [3.697, 4.689, 8.361], [7.426, 2.552, 8.985], [6.834, 7.799, 9.578], [5.481, 4.839, 8.909], [5.105, 0.663, 7.297], [5.294, 0.532, 9.039], [2.491, 10.311, 10.423], [7.173, 5.512, 2.058], [1.425, 9.017, 0.567], [8.547, 3.71, 9.98], [4.397, 9.825, 9.846], [8.689, 1.619, 1.52], [5.714, 6.656, 4.016], [9.739, 4.694, 2.15], [4.522, 5.663, 3.162], [2.444, 5.332, 4.569], [10.284, 9.38, 1.253], [4.04, 5.281, 9.951], [2.754, 7.972, 1.364], [3.11, 3.049, 8.235], [10.019, 0.397, 2.451], [5.962, 3.286, 8.218], [3.75, 6.971, 10.198], [6.87, 5.766, 8.757], [5.785, 2.068, 9.638], [2.049, 6.092, 2.423], [6.644, 4.158, 3.076], [7.215, 5.588, 3.953], [7.06, 6.972, 2.977], [5.205, 8.2, 10.058], [5.311, 9.277, 0.939], [10.247, 8.974, 3.074], [6.932, 9.725, 1.444], [8.432, 8.951, 0.709], [5.587, 4.859, 1.787], [10.345, 3.212, 10.125], [2.06, 8.923, 9.258], [7.168, 0.925, 2.048], [3.95, 8.282, 8.807], [5.556, 6.648, 2.139], [4.048, 9.005, 2.149], [2.59, 7.301, 8.909], [5.298, 4.451, 0.229], [2.491, 4.293, 9.461], [0.4, 1.541, 10.24], [8.422, 5.142, 0.952], [9.664, 4.27, 8.672], [2.427, 2.204, 9.396], [9.217, 10.124, 3.927], [4.975, 3.987, 3.094], [9.15, 3.312, 1.101], [0.76, 5.442, 1.605], [2.499, 9.79, 1.707], [0.534, 6.297, 0.007], [4.622, 7.648, 1.19], [7.841, 0.394, 0.467], [6.746, 1.058, 6.646], [5.645, 4.934, 4.374], [6.406, 3.551, 9.925], [4.6, 4.159, 5.289], [6.626, 10.415, 8.022], [8.404, 5.337, 9.245], [1.281, 4.533, 0.183], [0.808, 5.044, 9.164], [8.467, 1.054, 3.23], [8.683, 8.403, 3.602], [7.581, 8.416, 2.265], [7.662, 9.987, 3.061], [8.97, 6.609, 10.262], [7.925, 1.184, 7.961], [7.245, 2.671, 7.175], [5.551, 2.31, 6.851], [2.19, 5.787, 8.185], [9.418, 7.949, 1.987]], "H": [[8.424, 1.89, 4.068], [6.798, 7.047, 8.444], [0.772, 8.647, 3.664], [9.634, 3.754, 7.605], [2.327, 2.774, 7.344], [8.12, 5.541, 4.72], [9.464, 10.361, 5.063], [1.286, 5.515, 4.801], [7.855, 3.399, 6.464], [8.648, 7.787, 4.616], [2.158, 7.471, 2.354], [9.986, 6.827, 7.913], [3.264, 10.153, 6.884], [4.437, 9.768, 5.812], [1.377, 9.417, 8.405], [5.35, 2.32, 4.819], [4.252, 9.084, 3.316], [9.079, 0.905, 7.855], [6.985, 0.675, 5.543], [1.739, 5.554, 6.978], [3.935, 2.088, 5.593], [5.332, 7.476, 4.794], [4.183, 3.099, 3.042], [7.322, 3.203, 3.125], [2.055, 10.375, 2.628], [1.113, 2.89, 2.037], [0.51, 1.002, 2.831], [6.152, 1.528, 2.196], [9.52, 4.625, 3.313], [4.494, 8.235, 7.743], [6.845, 9.245, 7.858]], "N": [[8.125, 7.889, 10.135], [3.283, 4.746, 5.588], [1.845, 1.187, 10.071], [3.029, 5.709, 3.327], [4.091, 0.047, 6.416], [4.775, 2.689, 5.582]]}}, "run_times": ["melt and quenches on learned NEPs in LAMMPS, and an anneal on PET-MAD-S 1.6, 6 runs (120 to 122 atoms): 3,528 to 7,440 s each on 4 vCPUs (AMD EPYC, Intel Xeon).", "r²SCAN+rVV10 relaxation in VASP, 5 runs (120 to 122 atoms): 530 to 1,670 s each on 16 vCPUs (AMD EPYC, Intel Xeon).", "r²SCAN response to a field in VASP, 3 runs (120 to 122 atoms): 1,256 to 1,665 s each on 16 vCPUs (AMD EPYC).", "r²SCAN response to a field in VASP (again, by damped steps, as the Born charges had missed their sum rule), 2 runs (120 to 122 atoms): 3,134 to 3,238 s each on 16 vCPUs (AMD EPYC).", "r²SCAN+rVV10 force constants in VASP, with no result: 460 s on 16 vCPUs (AMD EPYC).", "r²SCAN+rVV10 elastic constants in VASP, 5 runs (120 to 122 atoms): 979 to 1,565 s each on 16 vCPUs (AMD EPYC, Intel Xeon).", "HSE06 levels in VASP, 3 runs (120 to 122 atoms): 55 to 88 s each on 16 vCPUs (AMD EPYC, Intel Xeon).", "r²SCAN optical spectrum in VASP, 3 runs (120 to 122 atoms): 373 to 495 s each on 16 vCPUs (AMD EPYC).", "r²SCAN+rVV10 force constants in VASP, 2 runs (120 to 122 atoms): 688 to 713 s each on 16 vCPUs (Intel Xeon)."]}